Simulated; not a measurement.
{"material": "amorphous Sn₀.₆Sr₀.₄O₁.₆ on 4H-SiC", "family": "amorphous insulators on GaN and silicon carbide", "design": {"channel": "4H-SiC", "host": "Sn", "guest": "Sr", "share": 0.4, "nitrogen": 0}, "what": "one periodic stack of amorphous Sn₀.₆Sr₀.₄O₁.₆ and 4H-SiC(0001), with two interfaces", "formula": "Sn23Sr15C120H24O73Si120", "method": "Quenched from the melt with the learned potential PET-MAD, and partly relaxed in r²SCAN with the channel's inner planes held. The barriers use this stack's line-up, HSE06 edges for the channel, and dielectric-dependent PBE0 edges for the vibrating glass. The channel is two mirrored halves, whose backs are capped with hydrogen and face each other across a gap.", "check_against_measurements": {"summary": "Barriers for holes were compared with 18 photoemission values from three groups, mostly of simple oxides on GaN. A change of insulator within one group's values was 0.63 eV off, against 1.03 eV for predicting no change, but among the metal oxides alone it was hardly better than predicting no change. Barriers for electrons failed the same check (1.6 eV off, no better than no change), and oxynitrides, the interface's own dipole and the other properties are unchecked.", "properties": {"barrier for holes": {"bar": "missed, with an error in a change of 0.63 eV, where 0.5 was allowed and predicting no change gives 1.03", "least_change_taken_as_resolved": "0.65 eV"}}, "failed": {"barrier for electrons": "an error in a change of 1.63 eV, against a bar of 0.50 and 1.60 for predicting no change"}}, "known_limit": "Against 12 measured cases on GaN and SiC, ten of this method's conduction edges were within about 0.8 eV, as often high as low. MgO's was about 3 eV too low, and that of an oxide of Al and Ti 1.5 eV too high. So a change in the barrier for electrons between insulators was no better than predicting none.", "caveats": ["By our own rule, a cell is partly crystallised if its cations' strongest Bragg peak is over half a perfect crystal's. Glassy ones have 0.15 to 0.4 of it, and some lie between.", "The hybrid's gaps of these glasses can miss those of real films by about 2 eV either way. Silica's is 9.9 eV against a measured 8.9 (Afanas'ev and Stesmans, 2000), and MgO's barriers on GaN are 2.3 eV for holes and 0.1 for electrons, against a measured 1.2 and 2.8 (Supardan and colleagues, 2019)."], "quench_ps": 13.8, "partly_crystallised": false, "strongest_bragg_peak_of_the_cations": 0.322, "barriers_ev": {"electrons": -2.074, "holes": 3.096}, "r2scan_gap_at_one_k_point_ev": 0.597, "largest_force_left_ev_angstrom": 0.034, "structure_from_learned_potential": {"lattice_angstrom": [[9.228, 5.328, 0.0], [-9.228, 5.328, 0.0], [0.0, 0.0, 46.851]], "sites_fractional": [["Si", 0.0011, 0.5052, 0.585], ["Si", 0.1671, 0.8368, 0.586], ["Si", 0.0001, 0.0046, 0.5859], ["Si", 0.1669, 0.3379, 0.5846], ["Si", 0.3349, 0.6699, 0.5852], ["Si", 0.3324, 0.1687, 0.5871], ["Si", 0.5004, 0.5002, 0.584], ["Si", 0.662, 0.834, 0.5838], ["Si", 0.5025, 0.0059, 0.5857], ["Si", 0.6696, 0.3343, 0.5851], ["Si", 0.8336, 0.6717, 0.5843], ["Si", 0.8334, 0.1711, 0.5854], ["C", 0.168, 0.6703, 0.572], ["C", 0.3321, 0.0032, 0.5724], ["C", 0.1667, 0.1696, 0.5722], ["C", 0.3343, 0.5031, 0.5713], ["C", 0.4981, 0.8358, 0.571], ["C", 0.5002, 0.3326, 0.5722], ["C", 0.6666, 0.6683, 0.5709], ["C", 0.8328, 0.0021, 0.5722], ["C", 0.6688, 0.1699, 0.5707], ["C", 0.8344, 0.5046, 0.5715], ["C", 0.0011, 0.8381, 0.5718], ["C", 0.001, 0.3382, 0.5714], ["Si", 0.167, 0.6674, 0.5316], ["Si", 0.3329, 0.0007, 0.532], ["Si", 0.1667, 0.1667, 0.5317], ["Si", 0.3334, 0.5006, 0.5312], ["Si", 0.4994, 0.8338, 0.5313], ["Si", 0.4997, 0.3323, 0.5317], ["Si", 0.6667, 0.6668, 0.531], ["Si", 0.8333, 0.0005, 0.5316], ["Si", 0.6669, 0.1671, 0.5313], ["Si", 0.8334, 0.5006, 0.5313], ["Si", 0.0005, 0.8345, 0.5315], ["Si", 1.0, 0.3343, 0.5314], ["C", 0.1667, 0.5, 0.5179], ["C", 0.3333, 0.8333, 0.5179], ["C", 0.1667, 1.0, 0.5179], ["C", 0.3333, 0.3333, 0.5179], ["C", 0.5, 0.6667, 0.5179], ["C", 0.5, 0.1667, 0.5179], ["C", 0.6667, 0.5, 0.5179], ["C", 0.8333, 0.8333, 0.5179], ["C", 0.6667, 1.0, 0.5179], ["C", 0.8333, 0.3333, 0.5179], ["C", 0.0, 0.6667, 0.5179], ["C", 0.0, 0.1667, 0.5179], ["Si", 0.1667, 0.5, 0.4774], ["Si", 0.3333, 0.8333, 0.4774], ["Si", 0.1667, 1.0, 0.4774], ["Si", 0.3333, 0.3333, 0.4774], ["Si", 0.5, 0.6667, 0.4774], ["Si", 0.5, 0.1667, 0.4774], ["Si", 0.6667, 0.5, 0.4774], ["Si", 0.8333, 0.8333, 0.4774], ["Si", 0.6667, 1.0, 0.4774], ["Si", 0.8333, 0.3333, 0.4774], ["Si", 0.0, 0.6667, 0.4774], ["Si", 0.0, 0.1667, 0.4774], ["C", 0.1667, 0.6667, 0.464], ["C", 0.3333, 0.0, 0.464], ["C", 0.1667, 0.1667, 0.464], ["C", 0.3333, 0.5, 0.464], ["C", 0.5, 0.8333, 0.464], ["C", 0.5, 0.3333, 0.464], ["C", 0.6667, 0.6667, 0.464], ["C", 0.8333, 0.0, 0.464], ["C", 0.6667, 0.1667, 0.464], ["C", 0.8333, 0.5, 0.464], ["C", 0.0, 0.8333, 0.464], ["C", 0.0, 0.3333, 0.464], ["Si", 0.1667, 0.6667, 0.4237], ["Si", 0.3333, 0.0, 0.4237], ["Si", 0.1667, 0.1667, 0.4237], ["Si", 0.3333, 0.5, 0.4237], ["Si", 0.5, 0.8333, 0.4237], ["Si", 0.5, 0.3333, 0.4237], ["Si", 0.6667, 0.6667, 0.4237], ["Si", 0.8333, 0.0, 0.4237], ["Si", 0.6667, 0.1667, 0.4237], ["Si", 0.8333, 0.5, 0.4237], ["Si", 0.0, 0.8333, 0.4237], ["Si", 0.0, 0.3333, 0.4237], ["C", 1.0, 0.5, 0.4104], ["C", 0.1667, 0.8333, 0.4104], ["C", 0.0, 0.0, 0.4104], ["C", 0.1667, 0.3333, 0.4104], ["C", 0.3333, 0.6667, 0.4104], ["C", 0.3333, 0.1667, 0.4104], ["C", 0.5, 0.5, 0.4104], ["C", 0.6667, 0.8333, 0.4104], ["C", 0.5, 1.0, 0.4104], ["C", 0.6667, 0.3333, 0.4104], ["C", 0.8333, 0.6667, 0.4104], ["C", 0.8333, 0.1667, 0.4104], ["Si", 1.0, 0.5, 0.37], ["Si", 0.1667, 0.8333, 0.37], ["Si", 0.0, 0.0, 0.37], ["Si", 0.1667, 0.3333, 0.37], ["Si", 0.3333, 0.6667, 0.37], ["Si", 0.3333, 0.1667, 0.37], ["Si", 0.5, 0.5, 0.37], ["Si", 0.6667, 0.8333, 0.37], ["Si", 0.5, 1.0, 0.37], ["Si", 0.6667, 0.3333, 0.37], ["Si", 0.8333, 0.6667, 0.37], ["Si", 0.8333, 0.1667, 0.37], ["C", 0.1667, 0.6667, 0.3565], ["C", 0.3333, 0.0, 0.3565], ["C", 0.1667, 0.1667, 0.3565], ["C", 0.3333, 0.5, 0.3565], ["C", 0.5, 0.8333, 0.3565], ["C", 0.5, 0.3333, 0.3565], ["C", 0.6667, 0.6667, 0.3565], ["C", 0.8333, 0.0, 0.3565], ["C", 0.6667, 0.1667, 0.3565], ["C", 0.8333, 0.5, 0.3565], ["C", 0.0, 0.8333, 0.3565], ["C", 0.0, 0.3333, 0.3565], ["H", 0.1667, 0.6667, 0.3337], ["H", 0.3333, 0.0, 0.3337], ["H", 0.1667, 0.1667, 0.3337], ["H", 0.3333, 0.5, 0.3337], ["H", 0.5, 0.8333, 0.3337], ["H", 0.5, 0.3333, 0.3337], ["H", 0.6667, 0.6667, 0.3337], ["H", 0.8333, 0.0, 0.3337], ["H", 0.6667, 0.1667, 0.3337], ["H", 0.8333, 0.5, 0.3337], ["H", 0.0, 0.8333, 0.3337], ["H", 0.0, 0.3333, 0.3337], ["Si", 0.9978, 0.4971, 0.0018], ["Si", 0.1647, 0.8291, 0.9993], ["Si", 0.9999, 0.9973, 0.0002], ["Si", 0.1665, 0.3345, 0.9993], ["Si", 0.3275, 0.6673, 0.9981], ["Si", 0.3333, 0.1685, 0.0006], ["Si", 0.501, 0.507, 0.0005], ["Si", 0.6688, 0.8336, 0.9976], ["Si", 0.5018, 0.0029, 0.9966], ["Si", 0.6686, 0.3362, 0.0016], ["Si", 0.8329, 0.6632, 0.999], ["Si", 0.8385, 0.1667, 0.0007], ["C", 0.165, 0.6659, 0.014], ["C", 0.3334, 0.0, 0.0121], ["C", 0.1662, 0.1671, 0.0132], ["C", 0.3319, 0.5022, 0.0125], ["C", 0.4992, 0.8338, 0.0113], ["C", 0.4997, 0.3365, 0.0136], ["C", 0.6679, 0.6684, 0.0133], ["C", 0.834, 0.9984, 0.0135], ["C", 0.6685, 0.1669, 0.0127], ["C", 0.833, 0.4994, 0.0147], ["C", 0.0003, 0.8321, 0.0131], ["C", 0.002, 0.3326, 0.0145], ["Si", 0.1669, 0.667, 0.0537], ["Si", 0.3334, 0.9996, 0.053], ["Si", 0.1663, 0.1667, 0.0536], ["Si", 0.3329, 0.5008, 0.0532], ["Si", 0.4998, 0.8335, 0.0523], ["Si", 0.4999, 0.3342, 0.0538], ["Si", 0.667, 0.6674, 0.0533], ["Si", 0.833, 0.9991, 0.0535], ["Si", 0.6668, 0.1661, 0.0532], ["Si", 0.8332, 0.5002, 0.0542], ["Si", 1.0, 0.833, 0.0533], ["Si", 0.0005, 0.333, 0.054], ["C", 0.1667, 0.5, 0.0671], ["C", 0.3333, 0.8333, 0.0671], ["C", 0.1667, 1.0, 0.0671], ["C", 0.3333, 0.3333, 0.0671], ["C", 0.5, 0.6667, 0.0671], ["C", 0.5, 0.1667, 0.0671], ["C", 0.6667, 0.5, 0.0671], ["C", 0.8333, 0.8333, 0.0671], ["C", 0.6667, 1.0, 0.0671], ["C", 0.8333, 0.3333, 0.0671], ["C", 0.0, 0.6667, 0.0671], ["C", 0.0, 0.1667, 0.0671], ["Si", 0.1667, 0.5, 0.1075], ["Si", 0.3333, 0.8333, 0.1075], ["Si", 0.1667, 1.0, 0.1075], ["Si", 0.3333, 0.3333, 0.1075], ["Si", 0.5, 0.6667, 0.1075], ["Si", 0.5, 0.1667, 0.1075], ["Si", 0.6667, 0.5, 0.1075], ["Si", 0.8333, 0.8333, 0.1075], ["Si", 0.6667, 1.0, 0.1075], ["Si", 0.8333, 0.3333, 0.1075], ["Si", 0.0, 0.6667, 0.1075], ["Si", 0.0, 0.1667, 0.1075], ["C", 0.1667, 0.6667, 0.1209], ["C", 0.3333, 0.0, 0.1209], ["C", 0.1667, 0.1667, 0.1209], ["C", 0.3333, 0.5, 0.1209], ["C", 0.5, 0.8333, 0.1209], ["C", 0.5, 0.3333, 0.1209], ["C", 0.6667, 0.6667, 0.1209], ["C", 0.8333, 0.0, 0.1209], ["C", 0.6667, 0.1667, 0.1209], ["C", 0.8333, 0.5, 0.1209], ["C", 0.0, 0.8333, 0.1209], ["C", 0.0, 0.3333, 0.1209], ["Si", 0.1667, 0.6667, 0.1612], ["Si", 0.3333, 0.0, 0.1612], ["Si", 0.1667, 0.1667, 0.1612], ["Si", 0.3333, 0.5, 0.1612], ["Si", 0.5, 0.8333, 0.1612], ["Si", 0.5, 0.3333, 0.1612], ["Si", 0.6667, 0.6667, 0.1612], ["Si", 0.8333, 0.0, 0.1612], ["Si", 0.6667, 0.1667, 0.1612], ["Si", 0.8333, 0.5, 0.1612], ["Si", 0.0, 0.8333, 0.1612], ["Si", 0.0, 0.3333, 0.1612], ["C", 1.0, 0.5, 0.1745], ["C", 0.1667, 0.8333, 0.1745], ["C", 0.0, 0.0, 0.1745], ["C", 0.1667, 0.3333, 0.1745], ["C", 0.3333, 0.6667, 0.1745], ["C", 0.3333, 0.1667, 0.1745], ["C", 0.5, 0.5, 0.1745], ["C", 0.6667, 0.8333, 0.1745], ["C", 0.5, 1.0, 0.1745], ["C", 0.6667, 0.3333, 0.1745], ["C", 0.8333, 0.6667, 0.1745], ["C", 0.8333, 0.1667, 0.1745], ["Si", 1.0, 0.5, 0.215], ["Si", 0.1667, 0.8333, 0.215], ["Si", 0.0, 0.0, 0.215], ["Si", 0.1667, 0.3333, 0.215], ["Si", 0.3333, 0.6667, 0.215], ["Si", 0.3333, 0.1667, 0.215], ["Si", 0.5, 0.5, 0.215], ["Si", 0.6667, 0.8333, 0.215], ["Si", 0.5, 1.0, 0.215], ["Si", 0.6667, 0.3333, 0.215], ["Si", 0.8333, 0.6667, 0.215], ["Si", 0.8333, 0.1667, 0.215], ["C", 0.1667, 0.6667, 0.2284], ["C", 0.3333, 0.0, 0.2284], ["C", 0.1667, 0.1667, 0.2284], ["C", 0.3333, 0.5, 0.2284], ["C", 0.5, 0.8333, 0.2284], ["C", 0.5, 0.3333, 0.2284], ["C", 0.6667, 0.6667, 0.2284], ["C", 0.8333, 0.0, 0.2284], ["C", 0.6667, 0.1667, 0.2284], ["C", 0.8333, 0.5, 0.2284], ["C", 0.0, 0.8333, 0.2284], ["C", 0.0, 0.3333, 0.2284], ["H", 0.1667, 0.6667, 0.2513], ["H", 0.3333, 0.0, 0.2513], ["H", 0.1667, 0.1667, 0.2513], ["H", 0.3333, 0.5, 0.2513], ["H", 0.5, 0.8333, 0.2513], ["H", 0.5, 0.3333, 0.2513], ["H", 0.6667, 0.6667, 0.2513], ["H", 0.8333, 0.0, 0.2513], ["H", 0.6667, 0.1667, 0.2513], ["H", 0.8333, 0.5, 0.2513], ["H", 0.0, 0.8333, 0.2513], ["H", 0.0, 0.3333, 0.2513], ["O", 0.342, 0.0935, 0.7386], ["O", 0.1355, 0.1298, 0.9133], ["Sn", 0.5994, 0.4898, 0.7646], ["Sn", 0.1712, 0.195, 0.645], ["O", 0.4013, 0.4017, 0.7797], ["Sn", 0.6184, 0.027, 0.8126], ["O", 0.4979, 0.5125, 0.9646], ["Sr", 0.2529, 0.8302, 0.8628], ["O", 0.9918, 0.6503, 0.8484], ["O", 0.8001, 0.6199, 0.7761], ["O", 0.6868, 0.9732, 0.8519], ["Sr", 0.3699, 0.1651, 0.8105], ["O", 0.9595, 0.1512, 0.7205], ["O", 0.8447, 0.184, 0.6196], ["O", 0.6868, 0.2157, 0.6765], ["O", 0.1661, 0.3315, 0.9641], ["O", 0.0001, 0.0104, 0.6216], ["O", 0.6835, 0.3393, 0.6196], ["O", 0.6778, 0.8335, 0.9634], ["Sn", 0.1831, 0.1919, 0.8717], ["O", 0.0895, 0.3307, 0.8757], ["O", 0.9615, 0.4608, 0.9135], ["O", 0.4729, 0.0374, 0.8368], ["O", 0.9953, 0.512, 0.6203], ["O", 0.4659, 0.9855, 0.7804], ["Sn", 0.789, 0.8243, 0.6451], ["O", 0.5252, 0.667, 0.8862], ["Sn", 0.1703, 0.9105, 0.7562], ["Sn", 0.9233, 0.5757, 0.8864], ["Sr", 0.8517, 0.0158, 0.7632], ["O", 0.0644, 0.7537, 0.9098], ["O", 0.5868, 0.8257, 0.804], ["O", 0.1601, 0.8293, 0.621], ["Sn", 0.5385, 0.129, 0.7492], ["O", 0.14, 0.7262, 0.6785], ["O", 0.2908, 0.0824, 0.8684], ["O", 0.7479, 0.5858, 0.8968], ["Sn", 0.2011, 0.3412, 0.7974], ["Sn", 0.935, 0.9701, 0.6996], ["O", 0.9907, 0.4852, 0.9675], ["O", 0.1436, 0.4831, 0.7912], ["O", 0.3402, 0.1822, 0.9652], ["Sr", 0.3483, 0.7068, 0.7751], ["O", 0.6106, 0.3075, 0.7723], ["Sn", 0.4091, 0.5683, 0.6464], ["Sn", 0.118, 0.632, 0.9398], ["O", 0.3235, 0.1741, 0.6224], ["O", 0.5003, 0.4955, 0.6187], ["Sn", 0.5703, 0.4937, 0.8731], ["Sr", 0.5041, 0.8289, 0.9305], ["Sn", 0.5646, 0.7563, 0.8456], ["Sr", 0.8898, 0.6362, 0.7159], ["Sr", 0.9092, 0.7799, 0.8197], ["O", 0.9231, 0.8018, 0.6727], ["Sr", 0.2676, 0.0021, 0.9279], ["Sn", 0.8415, 0.3311, 0.6454], ["Sn", 0.8689, 0.1442, 0.8716], ["O", 0.6626, 0.3418, 0.9665], ["Sr", 0.1641, 0.5592, 0.7063], ["O", 0.2634, 0.2982, 0.8335], ["Sn", 0.0166, 0.1648, 0.9419], ["O", 0.4089, 0.6906, 0.6796], ["O", 0.4627, 0.9933, 0.8988], ["O", 0.1367, 0.1008, 0.6823], ["O", 0.8075, 0.9817, 0.6702], ["O", 0.536, 0.2959, 0.9094], ["O", 0.7994, 0.1711, 0.7961], ["O", 0.5068, 0.0142, 0.6191], ["O", 0.5617, 0.3341, 0.8498], ["O", 0.1614, 0.8151, 0.9643], ["O", 0.5919, 0.4989, 0.7218], ["Sn", 0.5251, 0.1611, 0.8733], ["O", 0.1573, 0.7264, 0.7466], ["O", 0.5061, 0.0143, 0.9622], ["O", 0.014, 0.9136, 0.7341], ["O", 0.9038, 0.4135, 0.7301], ["O", 0.0053, 0.9991, 0.9648], ["O", 0.388, 0.5915, 0.7346], ["O", 0.306, 0.6636, 0.9632], ["O", 0.752, 0.2447, 0.8744], ["O", 0.9899, 0.3418, 0.6743], ["O", 0.8575, 0.1702, 0.966], ["O", 0.8497, 0.0843, 0.9128], ["Sr", 0.8973, 0.4284, 0.7817], ["O", 0.6538, 0.6343, 0.8391], ["Sn", 0.001, 0.684, 0.6476], ["Sr", 0.736, 0.2318, 0.9309], ["O", 0.6453, 0.8177, 0.6184], ["O", 0.1485, 0.923, 0.7973], ["O", 0.1122, 0.1739, 0.7727], ["O", 0.9813, 0.0551, 0.8552], ["O", 0.6773, 0.0871, 0.7318], ["Sn", 0.5527, 0.6688, 0.7075], ["Sn", 0.2805, 0.5258, 0.8805], ["Sn", 0.5053, 0.3539, 0.9468], ["O", 0.3355, 0.6668, 0.6205], ["O", 0.3599, 0.3908, 0.888], ["O", 0.8404, 0.5072, 0.6665], ["O", 0.8401, 0.6887, 0.6199], ["O", 0.325, 0.3795, 0.6687], ["Sn", 0.8385, 0.2379, 0.7055], ["O", 0.8336, 0.6534, 0.9653], ["Sr", 0.5723, 0.3781, 0.6604], ["O", 0.7404, 0.8214, 0.7228], ["Sr", 0.3797, 0.8869, 0.6569], ["Sr", 0.2439, 0.2651, 0.7255], ["Sr", 0.8427, 0.8016, 0.9306], ["O", 0.1733, 0.346, 0.6196], ["O", 0.2585, 0.6615, 0.9056], ["O", 0.6164, 0.6401, 0.6669], ["O", 0.3436, 0.6577, 0.8451]]}, "structure_after_r2scan": {"lattice_angstrom": [[9.228, 5.328, 0.0], [-9.228, 5.328, 0.0], [0.0, 0.0, 46.851]], "sites_fractional": [["Si", 0.0002, 0.5022, 0.5847], ["Si", 0.1657, 0.8337, 0.5859], ["Si", 0.9981, 0.0012, 0.5855], ["Si", 0.1672, 0.3368, 0.5845], ["Si", 0.3339, 0.6678, 0.5849], ["Si", 0.3319, 0.1661, 0.5865], ["Si", 0.5002, 0.4982, 0.5836], ["Si", 0.6612, 0.832, 0.5837], ["Si", 0.5012, 0.0039, 0.5858], ["Si", 0.6692, 0.3318, 0.5844], ["Si", 0.8325, 0.6687, 0.5838], ["Si", 0.8325, 0.1676, 0.5851], ["C", 0.167, 0.6679, 0.5721], ["C", 0.3311, 0.0007, 0.5724], ["C", 0.1657, 0.1679, 0.5724], ["C", 0.334, 0.5013, 0.5713], ["C", 0.4974, 0.8343, 0.5713], ["C", 0.4999, 0.3308, 0.5721], ["C", 0.6659, 0.6665, 0.571], ["C", 0.8317, 0.9995, 0.5721], ["C", 0.668, 0.1671, 0.5708], ["C", 0.834, 0.5024, 0.5714], ["C", 0.0001, 0.8355, 0.5719], ["C", 0.0006, 0.3356, 0.5717], ["Si", 0.1669, 0.6671, 0.5314], ["Si", 0.3327, 0.0002, 0.5319], ["Si", 0.1665, 0.1665, 0.5316], ["Si", 0.3333, 0.5003, 0.531], ["Si", 0.4993, 0.8336, 0.5312], ["Si", 0.4997, 0.3319, 0.5314], ["Si", 0.6666, 0.6665, 0.5308], ["Si", 0.8329, 1.0, 0.5314], ["Si", 0.6668, 0.1664, 0.5312], ["Si", 0.8335, 0.5004, 0.5311], ["Si", 0.0004, 0.8341, 0.5314], ["Si", 0.0, 0.3339, 0.5313], ["C", 0.1667, 0.5, 0.5179], ["C", 0.3333, 0.8333, 0.5179], ["C", 0.1667, 1.0, 0.5179], ["C", 0.3333, 0.3333, 0.5179], ["C", 0.5, 0.6667, 0.5179], ["C", 0.5, 0.1667, 0.5179], ["C", 0.6667, 0.5, 0.5179], ["C", 0.8333, 0.8333, 0.5179], ["C", 0.6667, 1.0, 0.5179], ["C", 0.8333, 0.3333, 0.5179], ["C", 0.0, 0.6667, 0.5179], ["C", 0.0, 0.1667, 0.5179], ["Si", 0.1667, 0.5, 0.4774], ["Si", 0.3333, 0.8333, 0.4774], ["Si", 0.1667, 1.0, 0.4774], ["Si", 0.3333, 0.3333, 0.4774], ["Si", 0.5, 0.6667, 0.4774], ["Si", 0.5, 0.1667, 0.4774], ["Si", 0.6667, 0.5, 0.4774], ["Si", 0.8333, 0.8333, 0.4774], ["Si", 0.6667, 1.0, 0.4774], ["Si", 0.8333, 0.3333, 0.4774], ["Si", 0.0, 0.6667, 0.4774], ["Si", 0.0, 0.1667, 0.4774], ["C", 0.1667, 0.6667, 0.464], ["C", 0.3333, 0.0, 0.464], ["C", 0.1667, 0.1667, 0.464], ["C", 0.3333, 0.5, 0.464], ["C", 0.5, 0.8333, 0.464], ["C", 0.5, 0.3333, 0.464], ["C", 0.6667, 0.6667, 0.464], ["C", 0.8333, 0.0, 0.464], ["C", 0.6667, 0.1667, 0.464], ["C", 0.8333, 0.5, 0.464], ["C", 0.0, 0.8333, 0.464], ["C", 0.0, 0.3333, 0.464], ["Si", 0.1667, 0.6667, 0.4237], ["Si", 0.3333, 0.0, 0.4237], ["Si", 0.1667, 0.1667, 0.4237], ["Si", 0.3333, 0.5, 0.4237], ["Si", 0.5, 0.8333, 0.4237], ["Si", 0.5, 0.3333, 0.4237], ["Si", 0.6667, 0.6667, 0.4237], ["Si", 0.8333, 0.0, 0.4237], ["Si", 0.6667, 0.1667, 0.4237], ["Si", 0.8333, 0.5, 0.4237], ["Si", 0.0, 0.8333, 0.4237], ["Si", 0.0, 0.3333, 0.4237], ["C", 1.0, 0.5, 0.4104], ["C", 0.1667, 0.8333, 0.4104], ["C", 0.0, 0.0, 0.4104], ["C", 0.1667, 0.3333, 0.4104], ["C", 0.3333, 0.6667, 0.4104], ["C", 0.3333, 0.1667, 0.4104], ["C", 0.5, 0.5, 0.4104], ["C", 0.6667, 0.8333, 0.4104], ["C", 0.5, 1.0, 0.4104], ["C", 0.6667, 0.3333, 0.4104], ["C", 0.8333, 0.6667, 0.4104], ["C", 0.8333, 0.1667, 0.4104], ["Si", 1.0, 0.5, 0.37], ["Si", 0.1667, 0.8333, 0.37], ["Si", 0.0, 0.0, 0.37], ["Si", 0.1667, 0.3333, 0.37], ["Si", 0.3333, 0.6667, 0.37], ["Si", 0.3333, 0.1667, 0.37], ["Si", 0.5, 0.5, 0.37], ["Si", 0.6667, 0.8333, 0.37], ["Si", 0.5, 1.0, 0.37], ["Si", 0.6667, 0.3333, 0.37], ["Si", 0.8333, 0.6667, 0.37], ["Si", 0.8333, 0.1667, 0.37], ["C", 0.1667, 0.6667, 0.3565], ["C", 0.3333, 0.0, 0.3565], ["C", 0.1667, 0.1667, 0.3565], ["C", 0.3333, 0.5, 0.3565], ["C", 0.5, 0.8333, 0.3565], ["C", 0.5, 0.3333, 0.3565], ["C", 0.6667, 0.6667, 0.3565], ["C", 0.8333, 0.0, 0.3565], ["C", 0.6667, 0.1667, 0.3565], ["C", 0.8333, 0.5, 0.3565], ["C", 0.0, 0.8333, 0.3565], ["C", 0.0, 0.3333, 0.3565], ["H", 0.1667, 0.6667, 0.3337], ["H", 0.3333, 0.0, 0.3337], ["H", 0.1667, 0.1667, 0.3337], ["H", 0.3333, 0.5, 0.3337], ["H", 0.5, 0.8333, 0.3337], ["H", 0.5, 0.3333, 0.3337], ["H", 0.6667, 0.6667, 0.3337], ["H", 0.8333, 0.0, 0.3337], ["H", 0.6667, 0.1667, 0.3337], ["H", 0.8333, 0.5, 0.3337], ["H", 0.0, 0.8333, 0.3337], ["H", 0.0, 0.3333, 0.3337], ["Si", 0.9972, 0.4955, 0.0022], ["Si", 0.164, 0.8273, 0.9997], ["Si", 0.9998, 0.9953, 0.0006], ["Si", 0.1662, 0.3329, 0.9995], ["Si", 0.3276, 0.6653, 0.9988], ["Si", 0.3333, 0.1672, 0.0008], ["Si", 0.501, 0.506, 0.0008], ["Si", 0.6692, 0.8322, 0.9982], ["Si", 0.5013, 0.0009, 0.9971], ["Si", 0.6694, 0.3341, 0.0019], ["Si", 0.8319, 0.661, 0.9993], ["Si", 0.8386, 0.1654, 0.0009], ["C", 0.1649, 0.6643, 0.0141], ["C", 0.3329, 0.9987, 0.012], ["C", 0.1662, 0.1657, 0.0131], ["C", 0.3319, 0.5006, 0.0125], ["C", 0.4992, 0.8323, 0.0113], ["C", 0.5002, 0.3353, 0.0134], ["C", 0.6678, 0.6671, 0.0134], ["C", 0.8341, 0.9973, 0.0135], ["C", 0.6685, 0.1652, 0.0126], ["C", 0.8328, 0.498, 0.0148], ["C", 0.9995, 0.83, 0.0131], ["C", 0.0018, 0.3315, 0.0145], ["Si", 0.1666, 0.6666, 0.0539], ["Si", 0.3331, 0.9993, 0.0531], ["Si", 0.1662, 0.1664, 0.0537], ["Si", 0.3328, 0.5004, 0.0534], ["Si", 0.4998, 0.8331, 0.0526], ["Si", 0.5001, 0.3341, 0.0539], ["Si", 0.667, 0.6671, 0.0535], ["Si", 0.8331, 0.999, 0.0536], ["Si", 0.667, 0.1659, 0.0534], ["Si", 0.8332, 0.4999, 0.0543], ["Si", 0.9997, 0.8325, 0.0535], ["Si", 0.0005, 0.3328, 0.0542], ["C", 0.1667, 0.5, 0.0671], ["C", 0.3333, 0.8333, 0.0671], ["C", 0.1667, 1.0, 0.0671], ["C", 0.3333, 0.3333, 0.0671], ["C", 0.5, 0.6667, 0.0671], ["C", 0.5, 0.1667, 0.0671], ["C", 0.6667, 0.5, 0.0671], ["C", 0.8333, 0.8333, 0.0671], ["C", 0.6667, 1.0, 0.0671], ["C", 0.8333, 0.3333, 0.0671], ["C", 0.0, 0.6667, 0.0671], ["C", 0.0, 0.1667, 0.0671], ["Si", 0.1667, 0.5, 0.1075], ["Si", 0.3333, 0.8333, 0.1075], ["Si", 0.1667, 1.0, 0.1075], ["Si", 0.3333, 0.3333, 0.1075], ["Si", 0.5, 0.6667, 0.1075], ["Si", 0.5, 0.1667, 0.1075], ["Si", 0.6667, 0.5, 0.1075], ["Si", 0.8333, 0.8333, 0.1075], ["Si", 0.6667, 1.0, 0.1075], ["Si", 0.8333, 0.3333, 0.1075], ["Si", 0.0, 0.6667, 0.1075], ["Si", 0.0, 0.1667, 0.1075], ["C", 0.1667, 0.6667, 0.1209], ["C", 0.3333, 0.0, 0.1209], ["C", 0.1667, 0.1667, 0.1209], ["C", 0.3333, 0.5, 0.1209], ["C", 0.5, 0.8333, 0.1209], ["C", 0.5, 0.3333, 0.1209], ["C", 0.6667, 0.6667, 0.1209], ["C", 0.8333, 0.0, 0.1209], ["C", 0.6667, 0.1667, 0.1209], ["C", 0.8333, 0.5, 0.1209], ["C", 0.0, 0.8333, 0.1209], ["C", 0.0, 0.3333, 0.1209], ["Si", 0.1667, 0.6667, 0.1612], ["Si", 0.3333, 0.0, 0.1612], ["Si", 0.1667, 0.1667, 0.1612], ["Si", 0.3333, 0.5, 0.1612], ["Si", 0.5, 0.8333, 0.1612], ["Si", 0.5, 0.3333, 0.1612], ["Si", 0.6667, 0.6667, 0.1612], ["Si", 0.8333, 0.0, 0.1612], ["Si", 0.6667, 0.1667, 0.1612], ["Si", 0.8333, 0.5, 0.1612], ["Si", 0.0, 0.8333, 0.1612], ["Si", 0.0, 0.3333, 0.1612], ["C", 1.0, 0.5, 0.1745], ["C", 0.1667, 0.8333, 0.1745], ["C", 0.0, 0.0, 0.1745], ["C", 0.1667, 0.3333, 0.1745], ["C", 0.3333, 0.6667, 0.1745], ["C", 0.3333, 0.1667, 0.1745], ["C", 0.5, 0.5, 0.1745], ["C", 0.6667, 0.8333, 0.1745], ["C", 0.5, 1.0, 0.1745], ["C", 0.6667, 0.3333, 0.1745], ["C", 0.8333, 0.6667, 0.1745], ["C", 0.8333, 0.1667, 0.1745], ["Si", 1.0, 0.5, 0.215], ["Si", 0.1667, 0.8333, 0.215], ["Si", 0.0, 0.0, 0.215], ["Si", 0.1667, 0.3333, 0.215], ["Si", 0.3333, 0.6667, 0.215], ["Si", 0.3333, 0.1667, 0.215], ["Si", 0.5, 0.5, 0.215], ["Si", 0.6667, 0.8333, 0.215], ["Si", 0.5, 1.0, 0.215], ["Si", 0.6667, 0.3333, 0.215], ["Si", 0.8333, 0.6667, 0.215], ["Si", 0.8333, 0.1667, 0.215], ["C", 0.1667, 0.6667, 0.2284], ["C", 0.3333, 0.0, 0.2284], ["C", 0.1667, 0.1667, 0.2284], ["C", 0.3333, 0.5, 0.2284], ["C", 0.5, 0.8333, 0.2284], ["C", 0.5, 0.3333, 0.2284], ["C", 0.6667, 0.6667, 0.2284], ["C", 0.8333, 0.0, 0.2284], ["C", 0.6667, 0.1667, 0.2284], ["C", 0.8333, 0.5, 0.2284], ["C", 0.0, 0.8333, 0.2284], ["C", 0.0, 0.3333, 0.2284], ["H", 0.1667, 0.6667, 0.2513], ["H", 0.3333, 0.0, 0.2513], ["H", 0.1667, 0.1667, 0.2513], ["H", 0.3333, 0.5, 0.2513], ["H", 0.5, 0.8333, 0.2513], ["H", 0.5, 0.3333, 0.2513], ["H", 0.6667, 0.6667, 0.2513], ["H", 0.8333, 0.0, 0.2513], ["H", 0.6667, 0.1667, 0.2513], ["H", 0.8333, 0.5, 0.2513], ["H", 0.0, 0.8333, 0.2513], ["H", 0.0, 0.3333, 0.2513], ["O", 0.3358, 0.0647, 0.7364], ["O", 0.1362, 0.1271, 0.9135], ["Sn", 0.592, 0.4735, 0.7655], ["Sn", 0.161, 0.1773, 0.6435], ["O", 0.4283, 0.4565, 0.7873], ["Sn", 0.6154, 0.0071, 0.8129], ["O", 0.4983, 0.5122, 0.9646], ["Sr", 0.2578, 0.8182, 0.8649], ["O", 0.0028, 0.6384, 0.8492], ["O", 0.7948, 0.5915, 0.7764], ["O", 0.6821, 0.9547, 0.8527], ["Sr", 0.3563, 0.1327, 0.8105], ["O", 0.9486, 0.1292, 0.72], ["O", 0.8442, 0.1764, 0.6196], ["O", 0.6799, 0.2013, 0.6758], ["O", 0.1655, 0.3294, 0.964], ["O", 0.9969, 0.0045, 0.6214], ["O", 0.6832, 0.3335, 0.619], ["O", 0.6791, 0.8318, 0.9638], ["Sn", 0.1775, 0.1756, 0.8712], ["O", 0.0853, 0.3172, 0.8743], ["O", 0.9644, 0.4512, 0.914], ["O", 0.4732, 0.0224, 0.8373], ["O", 0.994, 0.505, 0.6205], ["O", 0.4623, 0.9664, 0.7809], ["Sn", 0.7702, 0.7985, 0.6454], ["O", 0.5262, 0.6519, 0.8872], ["Sn", 0.1617, 0.8876, 0.7543], ["Sn", 0.9311, 0.5694, 0.8873], ["Sr", 0.8641, 0.0042, 0.7635], ["O", 0.0736, 0.7472, 0.91], ["O", 0.5829, 0.8069, 0.8049], ["O", 0.1565, 0.8231, 0.6212], ["Sn", 0.5306, 0.108, 0.7494], ["O", 0.132, 0.7132, 0.6783], ["O", 0.2899, 0.0697, 0.8683], ["O", 0.7609, 0.5895, 0.8954], ["Sn", 0.2121, 0.3357, 0.7959], ["Sn", 0.9237, 0.948, 0.6989], ["O", 0.989, 0.4822, 0.9678], ["O", 0.1381, 0.465, 0.7912], ["O", 0.3423, 0.1827, 0.965], ["Sr", 0.3496, 0.6834, 0.7746], ["O", 0.5792, 0.28, 0.7733], ["Sn", 0.3842, 0.54, 0.6449], ["Sn", 0.1209, 0.6273, 0.9411], ["O", 0.3228, 0.1704, 0.6222], ["O", 0.4994, 0.4918, 0.6186], ["Sn", 0.5729, 0.4792, 0.8751], ["Sr", 0.5048, 0.8221, 0.932], ["Sn", 0.5637, 0.7371, 0.8463], ["Sr", 0.8684, 0.6083, 0.7143], ["Sr", 0.9036, 0.7491, 0.8199], ["O", 0.911, 0.783, 0.6727], ["Sr", 0.2674, 0.9987, 0.9294], ["Sn", 0.8366, 0.3213, 0.6448], ["Sn", 0.8644, 0.1272, 0.8726], ["O", 0.6643, 0.3366, 0.9665], ["Sr", 0.1523, 0.5426, 0.7054], ["O", 0.2423, 0.2573, 0.8309], ["Sn", 0.017, 0.1598, 0.9427], ["O", 0.394, 0.6643, 0.6788], ["O", 0.4672, 0.9943, 0.9005], ["O", 0.1226, 0.0808, 0.681], ["O", 0.7871, 0.9545, 0.6712], ["O", 0.5411, 0.3097, 0.9087], ["O", 0.7943, 0.151, 0.7956], ["O", 0.5035, 0.0123, 0.6193], ["O", 0.5627, 0.3232, 0.8499], ["O", 0.1603, 0.8108, 0.9645], ["O", 0.576, 0.4726, 0.7231], ["Sn", 0.5258, 0.1523, 0.873], ["O", 0.1543, 0.705, 0.7469], ["O", 0.5051, 0.0104, 0.9624], ["O", 0.0035, 0.8922, 0.7337], ["O", 0.888, 0.3877, 0.7298], ["O", 0.006, 0.9944, 0.9649], ["O", 0.3694, 0.5592, 0.7327], ["O", 0.3065, 0.6601, 0.9635], ["O", 0.7505, 0.2293, 0.8744], ["O", 0.9816, 0.3237, 0.6742], ["O", 0.8577, 0.167, 0.966], ["O", 0.8472, 0.0716, 0.9137], ["Sr", 0.8943, 0.4093, 0.7809], ["O", 0.654, 0.6175, 0.8402], ["Sn", 0.9964, 0.6732, 0.6467], ["Sr", 0.7304, 0.2191, 0.9316], ["O", 0.6426, 0.8151, 0.6184], ["O", 0.1343, 0.904, 0.795], ["O", 0.1408, 0.177, 0.7691], ["O", 0.973, 0.0341, 0.8571], ["O", 0.6668, 0.0663, 0.7313], ["Sn", 0.539, 0.6441, 0.7065], ["Sn", 0.275, 0.5107, 0.8808], ["Sn", 0.5103, 0.3547, 0.948], ["O", 0.3318, 0.6605, 0.6204], ["O", 0.3545, 0.3776, 0.884], ["O", 0.8353, 0.4945, 0.6661], ["O", 0.8359, 0.6801, 0.6198], ["O", 0.315, 0.3573, 0.6687], ["Sn", 0.8274, 0.2147, 0.7044], ["O", 0.8289, 0.6476, 0.9654], ["Sr", 0.5572, 0.3551, 0.6574], ["O", 0.7261, 0.7938, 0.7236], ["Sr", 0.3752, 0.8693, 0.6555], ["Sr", 0.2437, 0.2519, 0.7204], ["Sr", 0.8399, 0.7975, 0.9313], ["O", 0.1799, 0.3463, 0.6203], ["O", 0.2598, 0.6478, 0.906], ["O", 0.604, 0.6165, 0.6671], ["O", 0.3429, 0.6425, 0.8459]]}, "definitions": "The barrier for holes is the channel's valence edge less the insulator's, and that for electrons is the insulator's conduction edge less the channel's. By our own rule, the glass's valence edge passes over one filled level for every 20 anions, which in oxides usually puts it 0.2 to 0.7 eV under the highest, and with nitrogen can put it further. Its conduction edge passes over up to as many empty levels that are spread over fewer than ten atoms.", "run_times": ["r²SCAN and HSE06 on the channel's crystal (8 atoms): 8 s on 16 vCPUs (Intel Xeon).", "melt, quench and vibrations of the glass with PET-MAD, 6 runs (104 atoms): 1,438 to 1,972 s each on 4 vCPUs (AMD EPYC).", "r²SCAN relaxation of the glass in the DFT code, 6 runs (104 atoms): 246 to 661 s each on 16 vCPUs (Intel Xeon).", "levels of the glass in the DFT code, once with HSE06 and twice with dielectric-dependent PBE0, 6 runs (104 atoms): 489 to 994 s each on 16 vCPUs (Intel Xeon).", "melt and quench of the insulator on the channel with PET-MAD, 10 runs (279 atoms): 1,018 to 1,504 s each on 16 vCPUs (AMD EPYC).", "r²SCAN relaxation of the stack in the DFT code, 10 runs (375 atoms): 306 to 969 s each on 16 vCPUs (Intel Xeon)."]}